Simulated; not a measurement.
{"formula": "Ni3Al2B2", "space_group": "Cmmm", "property": "electric field gradients and quadrupole couplings", "method": {"name": "r²SCAN", "program": "our DFT code", "known_error": "In our tests on 74 crystals, 83 quadrupole couplings of various elements lay typically 10% from the measured ones, and within 25% four times in five, though small ones can be far off."}, "notes": ["The gradients are for atoms at rest. Vzz is the tensor's principal value of largest size. A coupling is the size of eQVzz/h, for the isotope's tabulated quadrupole moment Q (Stone, IAEA, INDC(NDS)-0833, 2021). A site's number counts its element's sites in the structure's order."], "caution": "Some of these results are doubtful; see the notes after them.", "structure": {"cell": {"a": 2.937, "b": 16.781, "c": 2.809}, "sites": [["Ni", "2a", 0, 0, 0], ["Ni", "4i", 0, 0.1806, 0], ["Al", "4j", 0, 0.4165, 0.5], ["B", "4j", 0, 0.2778, 0.5]], "relaxed_in": "r²SCAN", "starting_structure": "a calculated one from the Alexandria database"}, "values": {"sites": {"Ni1": {"Vzz_1e21_V_per_m2": -1.91, "asymmetry": 0.36, "isotope": "61Ni", "quadrupole_coupling_size_MHz": 7.47, "highest_NQR_line_MHz": 3.82}, "Ni2": {"Vzz_1e21_V_per_m2": 3.16, "asymmetry": 0.56, "isotope": "61Ni", "quadrupole_coupling_size_MHz": 12.4, "highest_NQR_line_MHz": 6.49}, "Al": {"Vzz_1e21_V_per_m2": 0.24, "asymmetry": 0.89, "Vzz_axis": "along a", "isotope": "27Al", "quadrupole_coupling_size_MHz": 0.848, "highest_NQR_line_MHz": 0.228}, "B": {"Vzz_1e21_V_per_m2": -0.92, "asymmetry": 0.49, "isotope": "11B", "quadrupole_coupling_size_MHz": 0.902, "highest_NQR_line_MHz": 0.469}}}, "ground_state": {"method": "r²SCAN", "program": "our DFT code", "energy_above_hull_meV_per_atom": 82, "magnetic_order": "none"}, "notes_on_the_results": {"notes": ["By Löwdin's projections, Al's p orbital along the axis of Vzz holds 0.82 electrons, and the two across it 0.79 each on average. These counts move charge from anions to cations, so they compare only between sites with like neighbours, and to about 0.03 electron. In our tests an imbalance of under 0.2 electron followed the gradient poorly.", "The gradient at Ni1 and Ni2 is less sure than the known error says. In our repeats of gradients over 0.3 × 10²¹ V/m² that passed our other checks, our DFT code's and VASP's sizes differed by over a quarter at 17 of 48 sites of Ni and 12 of 44 of Ir, against 4% of all others.", "At Ni1, Ni2 and B, a coarser mesh of k-points may change the gradient by up to a quarter, or by 0.04 × 10²¹ V/m² where it is small.", "Where the asymmetry is near 1, Vzz's sign and axis say little."]}, "run_times": {"this_property": ["Our DFT code, r²SCAN single point with electric field gradients, 2 runs (7 atoms): 12 s (2,808 k-points) and 21 s (5,760 k-points) on 16 vCPUs (Intel Xeon).", "Our DFT code, r²SCAN single point (7 atoms, 1,248 k-points): 18 s on 4 vCPUs (Intel Xeon).", "Together these used 10 vCPU-minutes."]}}